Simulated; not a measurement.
{"formula": "Ni2VGa", "space_group": "Fm-3m", "property": "relaxed structure and ground state", "method": {"name": "B3LYP", "program": "dft", "in_general": "The crystal is relaxed with density functional theory in a plane-wave PAW code, using B3LYP, a hybrid functional that was fitted to molecules, with a fifth of exact exchange, with spin. DFT starts from a learned potential's guess (PET-MAD or PET-OMat) where that lies near the starting structure, and from the starting structure too where the guess goes far. A few collinear magnetic orders are tried wherever a moment survives, and the relaxation keeps the starting symmetry unless such an order lowers it. All this is at 0 K, for perfectly ordered crystals, without zero-point energy, spin–orbit coupling, a Hubbard U or long-range dispersion forces. Here r²SCAN relaxes each crystal first and searches its magnetic orders. B3LYP then relaxes it again on a coarser k-mesh, and its energy is corrected to the usual mesh by the change that r²SCAN shows between the two. In HSE06, where we tested it, that leaves an error of about 2 meV per atom in an insulator, and up to 20 in a metal. Where both functionals give a crystal no moments and a gap of over 0.15 eV, and r²SCAN shows that the coarser mesh displaces its structure, that is corrected in the same way.", "caveats": ["Elemental Ni's magnetic order and energy are in doubt, since its d orbitals have several states. In our tests in HSE06, a ferromagnet of lower symmetry lay 0.05 eV per atom below the cubic one that was compared.", "In a magnetic alloy or element, B3LYP has several states of the d orbitals, and one of lower symmetry may lie below this one. In our tests in HSE06 one did in four of eight such metals, by 0.04 to 0.21 eV per atom."]}, "notes": ["In a magnetic alloy or element, B3LYP has several states of the d orbitals, and one of lower symmetry may lie below this one. In our tests in HSE06 one did in four of eight such metals, by 0.04 to 0.21 eV per atom.", "B3LYP began from r²SCAN's result, and ran on a coarser k-mesh. Its energy is corrected to the usual mesh by the change that r²SCAN shows between the two, which in a metal leaves it uncertain by 5 to 20 meV per atom.", "Elemental Ni's magnetic order and energy are in doubt, since its d orbitals have several states. In our tests in HSE06, a ferromagnet of lower symmetry lay 0.05 eV per atom below the cubic one that was compared."], "structure": {"cell": {"a": 5.815}, "sites": [["Ni", "8c", 0.25, 0.25, 0.25], ["V", "4a", 0, 0, 0], ["Ga", "4b", 0.5, 0.5, 0.5]], "relaxed_in": "B3LYP", "starting_structure": "a measured one from the Crystallography Open Database", "before_relaxation": {"space_group": "Fm-3m", "cell": {"a": 5.806}, "sites": [["Ni", "8c", 0.25, 0.25, 0.25], ["V", "4a", 0, 0, 0], ["Ga", "4b", 0.5, 0.5, 0.5]]}}, "values": {"volume_Å3_per_atom": 12.29, "density_g_per_cm3": 8.04, "band_gap_eV": 0.0, "magnetic_order": "ferromagnetic", "net_spin_moment_μB_per_formula_unit": 0.27, "largest_atomic_spin_moment_μB": 0.4}, "measured": ["Measured at an unlisted temperature: a = 5.806 Å (Dopovidi Akademii Nauk Ukrains'koi RSR, page 1329, 1962; COD 1522462). The relaxed volume is 0.5% larger."], "notes_on_the_results": {"notes": ["Relaxed Ni₂VGa: space group Fm-3m, 4 atoms in the primitive cell, 12.29 Å³ per atom, 8.04 g/cm³", "Neighbours: Ni has 4 Ga at 2.52 Å, 4 V at 2.52 Å and 6 Ni at 2.91 Å. V has 8 Ni at 2.52 Å and 6 Ga at 2.91 Å. Ga has 8 Ni at 2.52 Å and 6 V at 2.91 Å.", "Formation energy: −0.287 eV per atom, from ferromagnetic fcc Ni (space group Fm-3m), bcc V (space group Im-3m) and α-Ga (space group Cmce).", "Magnetism: ferromagnetic, with a net moment of 0.27 μB per formula unit (μ₀M = 0.065 T). The moments within atomic spheres, whose radii are about 0.4 of each atom's shortest bond and so grow with it, are Ni −0.07, V 0.40 μB. r²SCAN gives smaller moments or none. These came from a start with parallel high spins in B3LYP, which ended 7 meV per atom below its run from r²SCAN's state, before any atom moved. Opposed spins of that size weren't tried, so they may lie lower.", "r²SCAN had relaxed the crystal to 11.83 Å³ per atom.", "Band gap (B3LYP): none, so it is a metal."]}, "run_times": {"this_calculation": ["r²SCAN single point, 19 runs: from 4 s (4 atoms, 8×8×8 k-mesh) to 27 s (8 atoms, 432 k-points, spin-polarised, light settings) on 4 vCPUs, summing to 3.5 min.", "r²SCAN relaxation, 2 runs (4 atoms, 4 steps): 10 s (9×9×9 k-mesh) and 15 s (16×16×16 k-mesh) on 4 vCPUs (Intel Xeon).", "r²SCAN relaxation, 4 runs (4 atoms, 16×16×16 k-mesh, spin-polarised): from 6 s (4 steps) to 12 s (5 steps) on 16 vCPUs, summing to 34 s.", "B3LYP single point, 3 runs (4 atoms, 8×8×8 k-mesh): from 31 s to 68 s (spin-polarised) on 16 vCPUs (AMD EPYC), summing to 2.7 min.", "B3LYP relaxation, 2 runs (4 atoms, 8×8×8 k-mesh, 5 steps): 3.0 min and 5.6 min (spin-polarised) on 16 vCPUs (Intel Xeon).", "Together these used 3.4 vCPU-hours."]}}